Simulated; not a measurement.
{"formula": "LaNiPt2Al4", "space_group": "R-3m", "property": "plasma frequency and Fermi velocity", "method": {"name": "r²SCAN", "program": "The DFT code and BoltzTraP2 26.3.1", "known_error": "In our tests on 28 metals, its plasma frequencies missed the measured ones by 13% in the median and were mostly too high, most of all in the magnets Fe and FeSn, at 1.7 and 2.6 times the measured."}, "notes": ["BoltzTraP2 interpolated the bands from 438 irreducible k-points. The sums over the Fermi surface are at 300 K, without spin–orbit coupling. The plasma frequency is Drude's, unscreened. All electrons are taken to have one mean free path λ, which isn't calculated. Correlations that make electrons heavier are left out."], "structure": {"cell": {"a": 4.219, "c": 27.247}, "sites": [["La", "3a", 0, 0, 0], ["Ni", "3b", 0, 0, 0.5], ["Pt", "6c", 0, 0, 0.2312], ["Al", "6c", 0, 0, 0.1363], ["Al", "6c", 0, 0, 0.4101]], "relaxed_in": "r²SCAN", "starting_structure": "a calculated one from the Alexandria database"}, "values": {"plasma_frequency_eV": 4.58, "rms_fermi_velocity_1e5_m_per_s": 4.99, "resistivity_times_mean_free_path_1e-16_ohm_m2": 13.1, "lowest_plasma_frequency_eV": 3.18, "highest_plasma_frequency_eV": 5.14, "resistivity_times_mean_free_path_along_best_axis_1e-16_ohm_m2": 10.9, "resistivity_times_mean_free_path_along_worst_axis_1e-16_ohm_m2": 21.6}, "ground_state": {"method": "r²SCAN", "program": "dft", "energy_above_hull_meV_per_atom": 107, "magnetic_order": "none"}, "notes_on_the_results": {"notes": ["The plasma frequency is 5.14 eV in the ab plane and 3.18 along c, with a root mean square of 4.58. On their own k-mesh, these sums have 0.56 states per eV and atom at the Fermi level.", "The resistivity times λ is 10.9 × 10⁻¹⁶ Ω m² in the ab plane and 21.6 along c, with a harmonic mean of 13.1."]}, "run_times": {"this_property": ["r²SCAN single point with band energies (8 atoms, 392 k-points, bands at 66 k-points): 15 s on 4 vCPUs (Intel Xeon).", "r²SCAN single point with band energies, 4 runs (8 atoms, 392 k-points): from 6 s (bands at 169 k-points) to 13 s (bands at 438 k-points) on 16 vCPUs, summing to 36 s.", "BoltzTraP2, band interpolation and Boltzmann transport, 3 runs (8 atoms, 6 bands): from 5 s (66 irreducible k-points) to 9 s (438 irreducible k-points) on 4 vCPUs (AMD EPYC), summing to 19 s.", "Together these used 12 vCPU-minutes."]}}